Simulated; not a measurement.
{"formula": "CaYNi4P4", "space_group": "P4/mmm", "property": "orbital make-up of the electronic states", "method": {"name": "r²SCAN, with Löwdin's projections of the states", "program": "our DFT code", "known_error": "In our tests on 61 crystals, our DFT code and VASP agreed within 0.05 eV on a centre and 1 point on a share nine times in ten, but another choice of orbitals often changes a share by 10 to 60% of itself, and typically moves a centre by 0.1 eV, or by 0.3 for an early metal's d and 0.7 for a metal's p."}, "notes": ["Our DFT code projects the states on free atoms' orbitals, made orthogonal by Löwdin's method, and our own script averages over energy, so counts and shares are approximate.", "A shell's centre is the mean energy of the middle 80% of its filled states, over all its element's atoms, and its marks are the means around their 10% and 90% points. Its count includes its share of the bonds, so a formally empty shell has one too.", "Energies are from the Fermi level, and states are counted down to −12 eV, or −17 for Y 4d and P 3p. A shell may have gaps between its marks, so its centre is a mean and needn't be a level. Weight in a distant band can pull a mark far out, and the centre too.", "Densities of states are of both spins, and are converged to about 5%, except beside narrow peaks and in dips. Those at the Fermi level are averaged over about 0.1 eV, so beside a steep edge they take in its tail.", "The rest of the states lies in shells that aren't named, such as most elements' outer s, or in no orbital, as between the atoms. Most metals' empty p shells aren't projected on, so their neighbours' counts and shares take in part of that weight.", "The empty d shell of Ca is projected on for the shares, and not for the counts.", "The d shells of Ca and Y are wide enough to take in part of the neighbours' states, so their weight in the filled states and at the Fermi level can be too high."], "values": {"filled_shells": {"Y 4d": {"electrons_per_atom": 2.3, "centre_eV": null, "lower_mark_eV": null, "upper_mark_eV": -0.5}, "Ni 3d": {"electrons_per_atom": 8.9, "centre_eV": -2.41, "lower_mark_eV": -4.5, "upper_mark_eV": -0.8}, "P 3p": {"electrons_per_atom": 3.9, "centre_eV": -5.06, "lower_mark_eV": -7.6, "upper_mark_eV": -1.7}}, "states_at_the_fermi_level_per_eV_per_atom": 0.36, "mean_states_per_eV_per_atom_in_ranges_from_the_fermi_level": {"−1.5 to 0 eV": 0.67, "−0.3 to 0 eV": 0.4, "0 to 0.3 eV": 0.32, "0 to 1.5 eV": 0.3}, "shares_at_the_fermi_level_percent": {"Ni 3d": 52, "P 3p": 26, "Y 4d": 8, "Ca 3d": 5, "the rest": 9}, "states_at_the_fermi_level_per_eV_per_atom_of_its_element": {"Ca 3d": 0.18, "Y 4d": 0.29, "Ni 3d": 0.46, "P 3p": 0.23}}, "structure": {"cell": {"a": 3.874, "c": 9.324}, "sites": [["Ca", "1a", 0, 0, 0], ["Y", "1d", 0.5, 0.5, 0.5], ["Ni", "4i", 0, 0.5, 0.2513], ["P", "2g", 0, 0, 0.3758], ["P", "2h", 0.5, 0.5, 0.1247]], "relaxed_in": "r²SCAN", "starting_structure": "a calculated one, made by putting other elements into a structure from the Materials Project or the Crystallography Open Database and relaxing it with the learned potential PET-OMat"}, "ground_state": {"method": "r²SCAN", "program": "our DFT code", "energy_above_hull_meV_per_atom": 0, "magnetic_order": "none"}, "notes_on_the_results": {"notes": ["Part of Y 4d lies far down, among the s bands, which pull its lower mark down to −10.6 eV, and can pull its centre too, which comes out at −3.66 eV, so neither is given as a value.", "Within 1.5 eV of the Fermi level the density of states, per eV and atom and averaged over about 0.1 eV, is highest (1.17) at −0.65 eV. It stays above half of that from −1.03 to −0.38 eV. Within 1.5 eV of the Fermi level it is lowest (0.15) at +0.85 eV."]}, "run_times": {"this_property": ["Our DFT code, r²SCAN single point with density of states, 2 runs (10 atoms, 324 k-points, 2,023-point k-mesh for the density of states): 14 to 18 s each on 16 vCPUs (AMD EPYC).", "Of these, the runs added for the analysis of the shells (methods run: r²SCAN) used 4.8 vCPU-minutes.", "Of these, the runs added for the analysis of the Fermi level (methods run: r²SCAN) used 3.7 vCPU-minutes.", "A calculation may also rest on runs that weren't added for it."]}}